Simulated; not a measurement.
{"formula": "YCo3H2", "space_group": "R-3m", "property": "electric field gradients and quadrupole couplings", "method": {"name": "r²SCAN", "program": "dft", "known_error": "In our tests on 74 crystals, none a known magnet or with a U, 83 quadrupole couplings lay typically 10% from the measured ones, but small ones can be far off, and in four salts with nearly degenerate d orbitals Fe's Mössbauer splittings were mostly 1.6 to 3 times too large."}, "notes": ["The gradients are for atoms at rest. Vzz is the tensor's principal value of largest size. A coupling is the size of eQVzz/h, for the isotope's tabulated quadrupole moment Q (Stone, IAEA, INDC(NDS)-0833, 2021). A site's number counts its element's sites in the structure's order.", "The gradients are those of the magnetic state, whose order, uneven filling of the orbitals or slight distortion can give a site a gradient or an asymmetry that the structure's symmetry forbids. Where it makes a site's atoms differ, the largest is given. An NQR line leaves out the hyperfine field of that order, which would split it.", "Our tests had no ²H.", "The remaining notes are on the crystal's structure and ground state.", "r²SCAN can give a metal moments that are too large, or that the real one lacks, and can choose the wrong order.", "r²SCAN puts the magnetic metals Cr, Fe and Co too low in energy beside many of their compounds, so this crystal's energy above the hull may be too high."], "caution": "Some of these results are doubtful; see the notes after them.", "structure": {"cell": {"a": 4.927, "c": 27.603}, "sites": [["Y", "3a", 0, 0, 0], ["Y", "6c", 0, 0, 0.129], ["Co", "3b", 0, 0, 0.5], ["Co", "6c", 0, 0, 0.3283], ["Co", "18h", 0.164, 0.836, 0.4047], ["H", "18h", 0.1648, 0.8352, 0.4674]], "relaxed_in": "r²SCAN", "starting_structure": "a calculated one from the Materials Project"}, "values": {"sites": {"Y1": {"Vzz_1e21_V_per_m2": 4.23, "asymmetry": 0.0}, "Y2": {"Vzz_1e21_V_per_m2": 1.94, "asymmetry": 0.0}, "Co1": {"Vzz_1e21_V_per_m2": -0.11, "asymmetry": 0.0, "Vzz_axis": "along c", "isotope": "59Co", "quadrupole_coupling_size_MHz": 1.1, "highest_NQR_line_MHz": 0.235}, "Co2": {"Vzz_1e21_V_per_m2": -9.4, "asymmetry": 0.0, "Vzz_axis": "along c", "isotope": "59Co", "quadrupole_coupling_size_MHz": 95.5, "highest_NQR_line_MHz": 20.5}, "Co3": {"Vzz_1e21_V_per_m2": 2.02, "asymmetry": 0.44, "Vzz_axis": "at right angles to c", "isotope": "59Co", "quadrupole_coupling_size_MHz": 20.5, "highest_NQR_line_MHz": 4.31}, "H": {"Vzz_1e21_V_per_m2": 0.48, "asymmetry": 0.58, "isotope": "2H", "quadrupole_coupling_size_MHz": 0.033, "highest_NQR_line_MHz": 0.03}}}, "ground_state": {"method": "r²SCAN", "program": "dft", "energy_above_hull_meV_per_atom": 201, "magnetic_order": "ferrimagnetic"}, "notes_on_the_results": {"notes": ["By Löwdin's projections, Co1's d orbitals hold 7.96 electrons, and dxy + dx²−y² − (dxz + dyz)/2 − dz² is −0.06, with z along the axis of Vzz; Co2's d orbitals hold 7.75 electrons, and dxy + dx²−y² − (dxz + dyz)/2 − dz² is −0.08, with z along the axis of Vzz; Co3's d orbitals hold 7.79 electrons, and dxy + dx²−y² − (dxz + dyz)/2 − dz² is −0.08, with z along the axis of Vzz. These counts move charge from anions to cations, so they compare only between sites with like neighbours, and to about 0.03 electron. A positive imbalance makes Vzz more positive, but uneven p orbitals, which aren't counted, often outweigh it.", "At Y1, Y2 and H, a coarser mesh of k-points may change the gradient by up to a quarter, or by 0.04 × 10²¹ V/m² where it is small."]}, "run_times": {"this_property": ["r²SCAN single point with electric field gradients, 2 runs (18 atoms, spin-polarised): 29 s (500 k-points) and 72 s (1,323 k-points) on 16 vCPUs (AMD EPYC).", "r²SCAN single point (18 atoms, 500 k-points, spin-polarised): 36 s on 16 vCPUs (AMD EPYC).", "Together these used 37 vCPU-minutes."]}}